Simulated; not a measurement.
{"formula": "BaHoAgSe3", "space_group": "Cmcm", "property": "effective masses", "method": {"name": "r²SCAN+rVV10 without spin–orbit coupling or phonons, as the bare bands' conductivity masses, averaged over each edge's carriers at 300 K", "program": "Our DFT code and BoltzTraP2 26.3.1", "known_error": "We have no test with 4f electrons in the core, and in our tests against HSE06 with spin–orbit coupling, r²SCAN's mean masses were 8% off for the electrons of 12 semiconductors and 13% off for the holes of nine, which were mostly too light."}, "notes": ["A carrier's mass is the harmonic mean over directions.", "The distance to the next band is the least at one k-point, among the states within 0.1 eV of the edge.", "Real 4f levels, which are left out, can lie within the gap, and then take the place of a band edge.", "Coordinates of k are in the reciprocal axes of the conventional cell.", "The remaining notes are on the crystal's structure and ground state.", "Ho is calculated as trivalent, with its 4f electrons held in the core, so their moment and levels are left out. Its PAW file is pslibrary's, regenerated with an added f projector that was set by agreement with VASP.", "r²SCAN+rVV10 puts Cu's and Ag's filled d levels too high, so such a compound's gap is typically 0.6 to 1.1 eV too narrow, and can close."], "structure": {"cell": {"a": 4.234, "b": 14.089, "c": 10.624}, "sites": [["Ag", "4c", 0, 0.468, 0.25], ["Ba", "4c", 0, 0.7505, 0.25], ["Ho", "4a", 0, 0, 0], ["Se", "4c", 0, 0.0784, 0.25], ["Se", "8f", 0, 0.3637, 0.0481]], "relaxed_in": "r²SCAN+rVV10", "starting_structure": "a calculated one, made by putting other elements into a structure from the Materials Project or the Crystallography Open Database and relaxing it with the learned potential PET-OMat"}, "values": {"electron_mass_mₑ": 0.64, "electron_masses_by_direction_mₑ": {"along a": 0.37, "along b": 0.97, "along c": 1.0}, "electron_density_of_states_mass_mₑ": 0.7, "effective_density_of_conduction_states_at_300_K_per_cm3": 1.5e+19, "conduction_bottom_at": "zone-boundary point k = (0, 1, 0)", "distance_to_the_next_conduction_band_eV": 0.34, "hole_mass_mₑ": 0.63, "hole_masses_by_direction_mₑ": {"along a": 0.36, "along c": 0.92, "along b": 1.1}, "hole_density_of_states_mass_mₑ": 0.68, "effective_density_of_valence_states_at_300_K_per_cm3": 1.4e+19, "valence_top_at": "Γ", "distance_to_the_next_valence_band_eV": 0.01}, "ground_state": {"method": "r²SCAN+rVV10", "program": "our DFT code", "energy_above_hull_meV_per_atom": 0, "magnetic_order_without_4f_moments": "none"}, "run_times": {"this_property": ["Our DFT code, r²SCAN+rVV10 single point with band energies, 6 runs (12 atoms, 48 k-points): from 9 s (bands at 42 k-points) to 44 s (bands at 320 k-points) on 16 vCPUs (Intel Xeon), summing to 2.2 min.", "BoltzTraP2, band interpolation and Boltzmann transport (12 atoms, 6 bands, 475 irreducible k-points): 14 s on 4 vCPUs (AMD EPYC).", "Together these used 37 vCPU-minutes."]}}